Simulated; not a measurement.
{"formula": "Ba2LaTaO6", "space_group": "Fm-3m", "property": "effective masses", "method": {"name": "r²SCAN without spin–orbit coupling or phonons, as the bare bands' conductivity masses, averaged over each edge's carriers at 300 K", "program": "The DFT code and BoltzTraP2 26.3.1", "known_error": "In our tests against HSE06 with spin–orbit coupling, r²SCAN's mean masses were 8% off for the electrons of 12 semiconductors and 13% off for the holes of nine, which were mostly too light."}, "notes": ["The distance to the next band is the least at one k-point, among the states within 0.1 eV of the edge.", "Spin–orbit coupling on its heavy atoms can change the masses markedly.", "The remaining notes are on the crystal's structure and ground state.", "In a wide-gap oxide of Ti, V, Nb, Ta, Mo or W, the gap in r²SCAN is typically 0 to 15% below the measured edge of absorption, by our tests."], "values": {"electron_mass_mₑ": 0.71, "electron_density_of_states_mass_mₑ": 3.5, "effective_density_of_conduction_states_at_300_K_per_cm3": 1.7e+20, "conduction_bottom_at": "Γ", "distance_to_the_next_conduction_band_eV": 0.0, "hole_mass_mₑ": 2.5, "hole_density_of_states_mass_mₑ": 12, "effective_density_of_valence_states_at_300_K_per_cm3": 1e+21, "valence_top_at": "Γ", "distance_to_the_next_valence_band_eV": 0.0}, "structure": {"cell": {"a": 8.697}, "sites": [["Ba", "8c", 0.25, 0.25, 0.25], ["La", "4a", 0, 0, 0], ["Ta", "4b", 0.5, 0.5, 0.5], ["O", "24e", 0.2711, 0, 0]], "relaxed_in": "r²SCAN", "starting_structure": "a calculated one from the Open Quantum Materials Database"}, "ground_state": {"method": "r²SCAN", "program": "dft", "energy_above_hull_meV_per_atom": 24, "magnetic_order": "none"}, "notes_on_the_results": {"notes": ["Three bands meet at the conduction bottom, to within 5 meV.", "Three bands meet at the valence top, to within 5 meV.", "The remaining notes are on the crystal's structure and ground state.", "The crystal lies 24 meV per atom above another structure of this formula, one from the Materials Project in space group C2/m."]}, "run_times": {"this_property": ["r²SCAN single point with band energies, 3 runs (10 atoms, 4×4×4 k-mesh): from 5 s (bands at 1 k-point) to 15 s (bands at 108 k-points) on 4 vCPUs (AMD EPYC), summing to 29 s.", "r²SCAN single point with band energies, 4 runs (10 atoms, 4×4×4 k-mesh): from 7 s (bands at 197 k-points) to 10 s (bands at 320 k-points) on 16 vCPUs (AMD EPYC), summing to 34 s.", "BoltzTraP2, band interpolation and Boltzmann transport (10 atoms, 9 bands, 546 irreducible k-points): 18 s on 4 vCPUs (AMD EPYC).", "Together these used 12 vCPU-minutes."]}}